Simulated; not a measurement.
{"formula": "Pd2Pt3", "space_group": "I4/mmm", "property": "relaxed structure and formation energy", "method": {"name": "r²SCAN", "program": "dft", "known_error": "On alloys and other crystals with few anions or none in our tests, it missed measured formation enthalpies by 0.05 eV per atom and volumes by 1.5% on average. Its competing phases and elements may have used one too. Put on one zero, their energies agreed within 0.13 meV per atom in nine of ten, but about one magnetic run in fifty ended in another state."}, "notes": ["A learned potential took the relaxation's first steps, and DFT finished it. No distortion of lower symmetry was looked for, except any that an order of spins or orbitals brings, so the crystal may be unstable against one.", "The values with spin–orbit coupling rest on a further run, with no atom moved and the spins started along c. All the others leave it out.", "The hull is built from a list of measured and predicted phases of these elements, in the same method. Most of those were relaxed by a learned potential and then loosely by DFT, which in a few left the potential's cell as it was.", "In our tests the cohesive energies of 22 transition metals missed by 0.4 eV per atom on average, and a compound carries its elements' errors in proportion.", "The states at the Fermi level are averaged over about 0.1 eV.", "A label such as Pt1 counts that element's sites, in the structure's order.", "The formation energy is relative to fcc Pd (ferromagnetic in r²SCAN, unlike the real metal; the moments lower it by about 10 meV per atom) and fcc Pt.", "Our list of phases has no other structure of this formula, so none was compared.", "r²SCAN can give a metal moments that are too large, or that the real one lacks, and can choose the wrong order."], "caution": "Some of these results are doubtful; see the notes after them.", "structure": {"cell": {"a": 2.773, "c": 19.678}, "sites": [["Pd", "4e", 0, 0, 0.4001], ["Pt", "2a", 0, 0, 0], ["Pt", "4e", 0, 0, 0.1997]], "relaxed_in": "r²SCAN", "before_relaxation": {"source": "a calculated one from the Alexandria database", "space_group": "I4/mmm", "cell": {"a": 2.795, "c": 19.831}, "sites": [["Pd", "4e", 0, 0, 0.4001], ["Pt", "2a", 0, 0, 0], ["Pt", "4e", 0, 0, 0.1997]]}}, "values": {"formation_energy_eV_per_atom": -0.024, "energy_above_hull_meV_per_atom": 13, "cohesive_energy_eV_per_atom": 5.07, "band_gap_eV": 0.0, "states_at_fermi_level_per_eV_per_atom": 1.55, "unenhanced_sommerfeld_coefficient_mJ_per_K2_per_mol_of_atoms": 3.66, "density_g_per_cm3": 17.51, "volume_Å3_per_atom": 15.14, "magnetic_order": "ferromagnetic", "kind_of_order_is_decided_in_this_method": true, "net_moment_μB_per_formula_unit": 1.64, "formation_energy_with_spin_orbit_eV_per_atom": -0.029, "band_gap_with_spin_orbit_eV": 0.0, "dimensions_of_bonding": 3, "is_polar": false, "nearest_neighbours_Å": {"Pd–Pd": 2.77, "Pt–Pt": 2.77}, "neighbours": {"Pd": "4 Pd at 2.77 Å and 8 Pt at 2.78 Å [cuboctahedron]", "Pt1": "4 Pt at 2.77 Å and 8 Pd at 2.78 Å [cuboctahedron]", "Pt2": "8 Pt (4 at 2.77 and 4 at 2.79 Å) and 4 Pd at 2.78 Å [cuboctahedron]"}, "lowest_mixture_of_other_formulas": [{"formula": "Pd3Pt5", "space_group": "R-3m", "share_of_atoms": 0.8, "formation_energy_eV_per_atom": -0.036, "structure_is_from": "Alexandria"}, {"formula": "PdPt", "space_group": "R-3m", "share_of_atoms": 0.2, "formation_energy_eV_per_atom": -0.04, "structure_is_from": "the Materials Project"}], "energy_above_that_mixture_meV_per_atom": 13}, "notes_on_the_results": {"notes": ["The relaxed crystal is itself among the listed phases, one from Alexandria.", "Its states at the Fermi level have no value with spin–orbit coupling, since the ground state and the further runs with it and without it don't all have the same net moment, which may or may not be the coupling's doing.", "The moments vanish in a run with spin–orbit coupling, so the magnetic order that is given may exist only without it."]}, "run_times": {"relaxation_and_ground_state": ["The learned potential PET-MAD, first guess at the structure, which DFT may not use (5 atoms): 11 s on 4 vCPUs (AMD EPYC).", "r²SCAN single point, 25 runs: from 7 s (5 atoms, 128 k-points, spin-polarised) to 27 s (10 atoms, 288 k-points, spin-polarised, light settings) on 4 vCPUs (AMD EPYC), summing to 7.8 min.", "r²SCAN single point, 4 runs (10 atoms, 324 k-points, spin-polarised, light settings): 10 to 12 s each on 16 vCPUs (AMD EPYC), summing to 44 s.", "r²SCAN relaxation (5 atoms, 484 k-points, spin-polarised, 6 steps): 26 s on 4 vCPUs (AMD EPYC).", "r²SCAN single point with band energies (5 atoms, 1,323 k-points, bands at 292 k-points, spin-polarised): 15 s on 16 vCPUs (AMD EPYC).", "r²SCAN single point with density of states (5 atoms, 288 k-points, 2,304-point k-mesh for the density of states, spin-polarised): 24 s on 4 vCPUs (AMD EPYC).", "r²SCAN+SOC single point with density of states (5 atoms, 288 k-points, 2,304-point k-mesh for the density of states): 51 s on 16 vCPUs (AMD EPYC).", "Together these used 65 vCPU-minutes."]}}